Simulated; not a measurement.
{"formula": "NaGaO2", "space_group": "Pna2_1", "property": "elastic stiffness", "method": {"name": "r²SCAN, from the stresses under strains of about 1% with the atoms relaxed, at 0 K", "program": "dft", "known_error": "In our tests of r²SCAN on semiconductors and insulators without moments, the bulk modulus was typically 6% from the measured one (167 crystals), and the shear modulus 4%, mostly too high (57)."}, "notes": ["The constants are the independent ones, in Voigt's notation, with x along a and y in the plane of a and b.", "The first three moduli are a polycrystal's, as Hill's means of Reuss's and Voigt's bounds, and they give the sound speeds and the Debye temperature. The hydrostatic bulk modulus is a single crystal's, in the limit of zero pressure. The minimum conductivity is Cahill's estimate of what vibrations alone would carry in the same solid fully disordered, at high temperature, and isn't the crystal's.", "An elastically stable crystal can still have unstable vibrations.", "The remaining notes are on the crystal's structure and ground state.", "The gap in r²SCAN is typically 20 to 30% too narrow, by our tests."], "structure": {"cell": {"a": 5.516, "b": 7.189, "c": 5.284}, "sites": [["Na", "4a", 0.0673, 0.1225, 0], ["Ga", "4a", 0.0639, 0.6262, 0.0159], ["O", "4a", 0.0398, 0.5888, 0.3617], ["O", "4a", 0.1124, 0.1632, 0.4353]], "relaxed_in": "r²SCAN", "starting_structure": "a measured one from the Crystallography Open Database"}, "values": {"bulk_modulus_GPa": 82.2, "shear_modulus_GPa": 34.5, "young_modulus_GPa": 90.9, "poisson_ratio": 0.32, "elastically_stable": true, "elastic_constants_GPa": {"C11": 119, "C12": 86.4, "C13": 38.7, "C22": 139, "C23": 71.2, "C33": 119, "C44": 49.9, "C55": 26.3, "C66": 50.6}, "density_g_per_cm3": 3.95, "hydrostatic_bulk_modulus_GPa": 78.8, "bulk_modulus_bounds_GPa": [78.8, 85.6], "shear_modulus_bounds_GPa": [31.6, 37.4], "universal_anisotropy_index": 1.0, "bulk_over_shear_modulus": 2.38, "young_moduli_along_x_y_z_GPa": [65.3, 59.3, 82.1], "linear_compressibilities_along_x_y_z_per_TPa": [6.32, 0.02, 6.34], "longitudinal_sound_speed_km_per_s": 5.7, "transverse_sound_speed_km_per_s": 2.96, "mean_sound_speed_km_per_s": 3.31, "debye_temperature_K": 418, "minimum_lattice_thermal_conductivity_W_per_m_K": 1.2}, "measured": ["Measured: density 3.91 g/cm³ (β-NaFeO2 type)."], "ground_state": {"method": "r²SCAN", "program": "dft", "energy_above_hull_meV_per_atom": 0, "magnetic_order": "none"}, "run_times": {"this_property": ["r²SCAN relaxation in a fixed cell for the elastic constants, 6 runs (16 atoms, 96 k-points, 4 steps): 31 to 46 s each on 4 vCPUs, summing to 4.2 min.", "r²SCAN relaxation in a fixed cell for the elastic constants (16 atoms, 96 k-points, 2 steps): 4 s on one H100 GPU.", "Together these used 17 vCPU-minutes and 4 s of an H100."]}}